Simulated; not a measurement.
{"formula": "Cu2Al2TeSe3", "space_group": "C2", "property": "point defect", "of": {"defect": "Cu vacancy"}, "method": {"name": "r²SCAN supercell at one k-point, searched from several starting structures in PBEsol, corrected for its size, and set against HSE06's band edges", "program": "VASP 6.6.1, with our DFT code for the band edges and the permittivity, and pydefect 0.10.1 for the correction", "known_error": "This sort of defect wasn't checked systematically, but donors' levels deeper than 0.1 eV were 0.4 eV from measured ones on average, and anion vacancies' 0.6 eV; formation energies were 0.5 eV off for Schottky and Frenkel pairs, nearly all in halides, and a like calculation of neutral oxygen vacancies was 0.8 eV off."}, "notes": ["Charges from +1 to −1 were calculated, in a supercell of 48 atoms whose images lie 10.7 Å apart. There, at one mean-value k-point, away from Γ, VASP relaxed six defect structures with PBEsol, and then, with r²SCAN, the best at each charge that the defect held. A relaxation stops, often at its first step in the second functional, once it is predicted to gain under 4 meV more in the first or 8 meV in the second, and that gain is counted. One that runs out of steps may have up to 50 meV left. The size correction (after Kumagai and Oba) uses a static permittivity of 9.1 to 9.6 by axis.", "The remaining notes are on the crystal's structure and ground state.", "r²SCAN puts Cu's and Ag's filled d levels too high, so such a compound's gap is typically 0.6 to 1.1 eV too narrow, and can close."], "structure": {"cell": {"a": 12.59, "b": 5.707, "c": 5.71, "beta": 116.33}, "sites": [["Cu", "4c", 0.1308, 0, 0.8678], ["Al", "4c", 0.1294, 0.5241, 0.3908], ["Te", "2a", 0, 0.2559, 0], ["Se", "2b", 0, 0.7636, 0.5], ["Se", "4c", 0.25, 0.2647, 0.746]], "relaxed_in": "r²SCAN", "starting_structure": "a calculated one from the Open Quantum Materials Database"}, "values": {"host_band_gap_eV": 2.09, "stable_charges": [0, -1], "transition_levels": [{"charges": "0/-1", "above_valence_band_eV": 0.08, "below_conduction_band_eV": 2.01, "kind": "shallow acceptor"}], "formation_energy_with_fermi_level_at_valence_band_top_eV": {"0": 0.82, "-1": 0.91}, "formation_energy_with_fermi_level_in_mid_gap_eV": -0.14, "growth_for_these_energies": {"favours_the_defect": "most", "chemical_potentials_from_elements_at_0_K_eV": {"Cu": -0.14}, "in_equilibrium_with": ["the phases into which the crystal would decompose, in its place", "solid CuAlSe₂ from the Materials Project", "solid CuAlTe₂ from the Materials Project", "solid CuTe from our own calculations", "solid Al₂TeSe₂ (structure by analogy)"]}, "opposite_growth": {"chemical_potentials_from_elements_at_0_K_eV": {"Cu": 0.0}, "in_equilibrium_with": ["the phases into which the crystal would decompose, in its place", "elemental Cu"], "adds_to_formation_energy_eV": 0.14}}, "ground_state": {"method": "r²SCAN", "program": "our DFT code", "energy_above_hull_meV_per_atom": 16, "magnetic_order": "none"}, "notes_on_the_results": {"notes": ["Aligned by the mean electrostatic potential, HSE06's valence-band top lies 0.64 eV below r²SCAN's, and its conduction-band bottom 0.06 eV above r²SCAN's, whose gap is 1.38 eV with the supercell's settings. These values leave out spin–orbit coupling, which narrows the ground state's gap by 0.04 eV. Unless it is said below, a deep level stays put while those edges move, so its depth changes by that edge's shift.", "The level (0/−1) is shallow: no deeper state of its hole was found by a search that began in PBEsol, and a hydrogen-like model with a calculated band mass of 0.53 free-electron masses binds it by roughly 0.083 eV.", "At a charge of −1, its 3 nearest Se (at first 2.44 Å away) move about 0.05 Å inwards, and its nearest Te (at first 2.55 Å away) moves about 0.2 Å inwards.", "These energies put the crystal 16 meV per atom above its competing phases of other formulas, which is within the functional's error, so it is taken as level with them, which narrows the chemical potentials' range or fixes them.", "With the Fermi level less than 1.18 eV below the conduction-band bottom its energy is below zero, so it would form until it had pushed the Fermi level back."]}, "run_times": {"this_property": ["Our DFT code, r²SCAN single point (8 atoms, 48 k-points): 7 s on 4 vCPUs (Intel Xeon 6975P-C).", "Our DFT code, HSE06 single point with band energies (8 atoms, 75 k-points, bands at 2 k-points): 97 s on 16 vCPUs (AMD EPYC).", "Our DFT code, r²SCAN single point with band energies (8 atoms, 5×5×5 k-mesh, bands at 4 k-points): 20 s on 4 vCPUs (AMD EPYC).", "Our DFT code, r²SCAN DFPT Γ-point phonons, permittivity and Born charges with their ground state (8 atoms, 128 k-points, further k-points of its own for the field's response): 79 s on 16 vCPUs (AMD EPYC).", "pydefect, finite-size charge corrections, 5 runs: 2 s each on 4 vCPUs (AMD EPYC), summing to 10 s.", "Its runs, timed or not, include those on the perfect crystal, and any on an element, but not those behind its hull of competing phases."]}}